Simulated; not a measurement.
{"title": "GeH₃SiH₃(g) → GeH₂SiH₃* + H*, at the two atoms of one dimer (bare Si and bare Si) on otherwise H-covered Si(001)-2×1", "sort": "dissociative adsorption", "process": "epitaxy on Si from the vapour, or its doping, pretreatment or contamination", "equation": "GeH₃SiH₃(g) → GeH₂SiH₃* + H*", "surface": "H-covered Si(001)-2×1: rows of dimers, eight to a cell. Each dangling bond bears H, except at the reacting site. The site is the two atoms of one dimer (Si and Si), which are bare. What it costs to uncover a site isn't counted. In the equation, * marks a group on the surface.", "molecules": ["germylsilane"], "series": [{"series": "dissociative adsorption, as the reaction changes (crystal: Si; face: (001)-2×1; cover of the other sites: H; at the two atoms of one dimer (bare Si and bare Si))", "what_changes": "the reaction", "here": "GeH₃SiH₃(g) → GeH₂SiH₃* + H*"}, {"series": "dissociative adsorption, as the cover of the other sites changes (reaction: GeH₃SiH₃(g) → GeH₂SiH₃* + H*; crystal: Si; face: (001)-2×1; at the two atoms of one dimer (bare Si and bare Si))", "what_changes": "the cover of the other sites", "here": "H"}, {"series": "dissociative adsorption, as the crystal changes (reaction: GeH₃SiH₃(g) → GeH₂SiH₃* + H*; face: (001)-2×1; cover of the other sites: H; site: the two atoms of one dimer)", "what_changes": "the crystal", "here": "Si, at the two atoms of one dimer (bare Si and bare Si)"}, {"series": "dissociative adsorption, as the face changes (reaction: GeH₃SiH₃(g) → GeH₂SiH₃* + H*; crystal: Si; cover of the other sites: H)", "what_changes": "the face", "here": "(001)-2×1, at the two atoms of one dimer (bare Si and bare Si)"}, {"series": "dissociative adsorption, as the site changes (reaction: GeH₃SiH₃(g) → GeH₂SiH₃* + H*; crystal: Si; face: (001)-2×1; cover of the other sites: H)", "what_changes": "the site", "here": "at the two atoms of one dimer (bare Si and bare Si)"}], "method": {"slab": "The slab has 7 atomic layers, and was built at the bulk's r²SCAN+rVV10 lattice constants. Its lowest two layers are held, as is the underside's ending of H. The top's reconstruction and cover were chosen, and weren't tested against others. For this record DFT relaxed all but the 64 held atoms of the slab's 158 (Si₁₁₂H₄₆), in a periodic cell of 15.37 by 15.37 Å at 90° (2.36 nm²) that is 27.5 Å high. Any DFT that went into making the slab beforehand, as for its lattice constants, was done in our DFT code, another plane-wave PAW code.", "dft": "Plane-wave PAW DFT in VASP 6.6.1, with a cutoff of 500 eV, the single k-point (0.25, 0.25), Gaussian smearing of 0.02 eV and a dipole correction. Each gas is one molecule in a box, at the same cutoff. The PAW datasets are VASP's Ge_d, H_GW and Si, whose projectors are applied in real space on slabs. Structures were converged on r²SCAN+rVV10's own forces, to 0.03 eV/Å unless a doubt says otherwise, by our optimiser, in which a learned potential only chooses the next point. Each energy is then a single point from a fresh start, with its total moment held at a whole number. Where a closed shell on a slab had orbitals that polarise easily, or a narrow gap, a start with opposed moments was tried too, and a triplet if that won, if the gap was narrow or, in r²SCAN+rVV10, if one atom had filled and empty levels close together. A molecule with a small gap was tried at other total moments. Other methods began from r²SCAN+rVV10's moments, and on a slab kept an open shell's total. The lowest state is given, and that search can miss a lower one. The values in HSE06-D3(BJ), rev-vdW-DF2 and RPBE are such single points on r²SCAN+rVV10's structures, and not those methods' own minima or saddles. RPBE has no dispersion term, so can put a state that dispersion binds, as it does a large adsorbed molecule, far too high. Short launches in RPBE start each run, seed its spins, and print the charges of r²SCAN+rVV10's orbitals, which they then hold still. Their energies and forces, of which VASP can warn, aren't used.", "search": "Paths were searched with the potential PET-MAD (PET-MAD-S 1.6, learned from r²SCAN without spin), with D3(BJ) added. From 2 choices of reacting atoms it relaxed 110 poses with the bonds half made, tried to climb from 19 of them to saddles, and drove the bonds from 10 other starts, and found 7 paths, repeats included. 5 of the lowest paths were then tried in DFT. The record gives one that runs downhill from the gas if there is one, and otherwise the lowest, preferring those without side reactions. Each saddle has a negative curvature in DFT, and was followed down on both sides. A lower path, or another reaction altogether, may exist. Any barrier between the gas and the path's start wasn't searched for in DFT.", "clusters": "A value “on a cluster” is the slab's in HSE06-D3(BJ), plus the named method's less HSE06-D3(BJ)'s on H18GeSi10, which is cut from each structure around the reacting atoms, with H on its 12 cut bonds. A gas is its own cluster. Those runs are PySCF's, all-electron and scalar-relativistic (X2C), with density fitting and no counterpoise correction. The functionals are in x2c-TZVPPall with added diffuse functions, and the VV10 and rVV10 terms are evaluated on densities that were converged without them. Whatever the cluster leaves out, such as most of a molecule's binding by dispersion, stays the hybrid's. As a test of the cut, the change from r²SCAN+rVV10 to HSE06-D3(BJ) in the barrier differs by 0.02 eV between cluster and slab, or 7% of that value. In six other cases, ωB97M-V's values on a cluster lay a mean 0.07 eV (6%) from its values on the whole slab in our DFT code, mostly binding more, and 0.19 eV (25%) for one adsorption.", "zero_point_terms": "They are harmonic, from the vibrations of 14 atoms at and around the reacting bonds, with all the others held. Each is for r²SCAN+rVV10's own states, and needn't suit a method whose value is between others. DFT's are from central differences of 0.03 Å, which soften the turning of an X–H, so that a free H₂'s or HF's reads up to about 200i cm⁻¹. "}, "known_errors": ["This sort of step missed our check against measurements. Against 3 measured activation energies of hydrides' and HCl's sticking on Si(001) and Ge(001), with zero-point terms added and the lowest of our mechanisms for each, r²SCAN+rVV10 was off by 0.33 eV on average (98% of their mean size), and too low in each. On the same structures the error was 0.26 eV (77%) in HSE06-D3(BJ), 0.21 eV (62%) in rev-vdW-DF2, 0.19 eV (57%) in RPBE. An apparent activation energy of sticking is only a rough measure of the saddle's energy from the gas. These checks, and any counts of repeated searches, are from calculations in our DFT code, another code. On our DFT code's structures for 81 cases, VASP's barriers and energies differed from that code's by a mean 0.016 eV in r²SCAN+rVV10 (1.4% of their mean size), by 0.009 eV or less in HSE06-D3(BJ) and RPBE (under 1%), and by 0.031 eV in rev-vdW-DF2 (3%). In the 38 quickest of 64 cases that were repeated whole, r²SCAN+rVV10's values differed by a median 0.013 eV (1%). But three of those searches ended with another path or site, and had values up to fourfold, or 1.5 eV, apart.", "In 94 random steps of this kind, a second search with two to four times the tries found a path more than 0.1 eV lower, or one with no barrier, in 6, where barriers averaged 1.0 eV. Six slower ones hadn't ended, and neither search can find a mechanism that wasn't among its routes.", "In our DFT code, a finer k-mesh moved barriers and reaction energies by under 0.01 eV on average (under 1%), and by 0.17 eV at most.", "Energies are electronic ones, extrapolated to no smearing, with no zero-point, thermal or entropy terms and no spin–orbit coupling. They hold for this slab and coverage, and the slab's size wasn't varied for this case."], "reacting_bonds": {"site_and_mechanism": "GeH₂SiH₃ goes to a surface Si atom and H to the other", "bonds_to_form": ["Ge159–Si11", "H164–Si12"], "bonds_to_break": ["Ge159–H164"]}, "outcome": "One saddle was found on the path.", "values": [{"quantity": "barrier", "definition": "The energy of the saddle less that of the path's start.", "eV": {"r²SCAN+rVV10": 0.21, "HSE06-D3(BJ)": 0.21, "rev-vdW-DF2": 0.23, "RPBE": 0.21, "ωB97M-V on a cluster": 0.32}, "agreement": "The slab's 3 methods with dispersion span 0.02 eV, or 10% of r²SCAN+rVV10's value.", "zero_point_term_to_add_eV": {"r²SCAN+rVV10": -0.02}}, {"quantity": "saddle's energy from the gas", "definition": "The energy of the saddle less that of the reactants apart. It's negative where the saddle lies below the gas's level.", "eV": {"r²SCAN+rVV10": -0.31, "HSE06-D3(BJ)": -0.47, "rev-vdW-DF2": -0.27, "RPBE": 0.29, "ωB97M-V on a cluster": -0.28}, "agreement": "The slab's 3 methods with dispersion agree on the sign, and span 0.20 eV, or 65% of r²SCAN+rVV10's value. RPBE, without dispersion, has the opposite sign to r²SCAN+rVV10.", "zero_point_term_to_add_eV": {"r²SCAN+rVV10": -0.01}}, {"quantity": "reverse barrier", "definition": "The energy of the saddle less that of the path's end.", "eV": {"r²SCAN+rVV10": 2.39, "HSE06-D3(BJ)": 2.38, "rev-vdW-DF2": 2.22, "RPBE": 2.06, "ωB97M-V on a cluster": 2.52}, "agreement": "The slab's 3 methods with dispersion span 0.17 eV, or 7% of r²SCAN+rVV10's value.", "zero_point_term_to_add_eV": {"r²SCAN+rVV10": -0.05}}, {"quantity": "largest rise", "definition": "Each method's own largest rise from one state to a later one, between the reactants and the products, among the states that it calculated. In r²SCAN+rVV10 it's from the path's start to the saddle.", "eV": {"r²SCAN+rVV10": 0.21, "HSE06-D3(BJ)": 0.21, "rev-vdW-DF2": 0.23, "RPBE": 0.29, "ωB97M-V on a cluster": 0.32}, "agreement": "The slab's 3 methods with dispersion span 0.02 eV, or 10% of r²SCAN+rVV10's value.", "zero_point_term_to_add_eV": {"r²SCAN+rVV10": -0.02}}, {"quantity": "adsorption energy", "definition": "The energy of the path's start less that of the reactants apart. It's negative where the gas binds, before it reacts. Only places near the reacting sites were searched.", "eV": {"r²SCAN+rVV10": -0.52, "HSE06-D3(BJ)": -0.67, "rev-vdW-DF2": -0.51, "RPBE": 0.08, "ωB97M-V on a cluster": -0.6}, "agreement": "The slab's 3 methods with dispersion agree on the sign, and span 0.16 eV, or 31% of r²SCAN+rVV10's value. RPBE, without dispersion, has the opposite sign to r²SCAN+rVV10.", "zero_point_term_to_add_eV": {"r²SCAN+rVV10": 0.02}}, {"quantity": "reaction energy", "definition": "The energy of the path's end less that of the reactants apart. It's negative where the step releases energy. The product is the minimum in which this path ends, and may not be the lowest.", "eV": {"r²SCAN+rVV10": -2.7, "HSE06-D3(BJ)": -2.84, "rev-vdW-DF2": -2.49, "RPBE": -1.78, "ωB97M-V on a cluster": -2.8}, "agreement": "The slab's 3 methods with dispersion agree on the sign, and span 0.35 eV, or 13% of r²SCAN+rVV10's value. RPBE, without dispersion, has the same sign as r²SCAN+rVV10.", "zero_point_term_to_add_eV": {"r²SCAN+rVV10": 0.05}}], "rate_constants": {"about": "log₁₀ of rates in s⁻¹ over one saddle at one site, by harmonic transition-state theory. Each takes its method's energies, and r²SCAN+rVV10's quantum vibrations of the atoms that the zero-point terms cover, with those under 50 cm⁻¹ raised to that. The spread is that of the methods with dispersion. It isn't the whole error, since tunnelling, other paths, anharmonic motion and the other atoms' entropy are left out. None is given where a barrier is too low for the theory, or from a molecule that the method binds by under 3kT. They haven't been checked against measurements, and aren't rates of growth or etching.", "tables": [{"of": "From the gas over the saddle. It's for a free site and an ideal gas at 1 Torr, and holds while adsorbed molecules mostly desorb again. None is given where they would mostly fill the site.", "rates": [{"celsius": 400, "log10_per_second": {"r²SCAN+rVV10": 3.2, "HSE06-D3(BJ)": 4.4, "rev-vdW-DF2": 3.0, "RPBE": -1.2, "ωB97M-V on a cluster": 3.0}, "spread_in_decades": 1.4}, {"celsius": 600, "log10_per_second": {"r²SCAN+rVV10": 2.9, "HSE06-D3(BJ)": 3.8, "rev-vdW-DF2": 2.7, "RPBE": -0.6, "ωB97M-V on a cluster": 2.7}, "spread_in_decades": 1.1}, {"celsius": 800, "log10_per_second": {"r²SCAN+rVV10": 2.7, "HSE06-D3(BJ)": 3.4, "rev-vdW-DF2": 2.5, "RPBE": -0.1, "ωB97M-V on a cluster": 2.6}, "spread_in_decades": 0.9}, {"celsius": 1000, "log10_per_second": {"r²SCAN+rVV10": 2.6, "HSE06-D3(BJ)": 3.2, "rev-vdW-DF2": 2.5, "RPBE": 0.2, "ωB97M-V on a cluster": 2.5}, "spread_in_decades": 0.7}]}, {"of": "From the path's start over the saddle. The molecule can desorb instead, so this doesn't rank gases by how readily they react.", "rates": [{"celsius": 400, "log10_per_second": {"r²SCAN+rVV10": 10.9, "HSE06-D3(BJ)": 10.9, "rev-vdW-DF2": 10.7, "RPBE": null, "ωB97M-V on a cluster": 10.1}, "spread_in_decades": 0.8}, {"celsius": 600, "log10_per_second": {"r²SCAN+rVV10": 11.2, "HSE06-D3(BJ)": 11.2, "rev-vdW-DF2": 11.1, "RPBE": null, "ωB97M-V on a cluster": 10.6}, "spread_in_decades": 0.6}, {"celsius": 800, "log10_per_second": {"r²SCAN+rVV10": 11.4, "HSE06-D3(BJ)": 11.4, "rev-vdW-DF2": 11.3, "RPBE": null, "ωB97M-V on a cluster": 10.9}, "spread_in_decades": 0.5}, {"celsius": 1000, "log10_per_second": {"r²SCAN+rVV10": 11.6, "HSE06-D3(BJ)": 11.6, "rev-vdW-DF2": 11.5, "RPBE": null, "ωB97M-V on a cluster": 11.2}, "spread_in_decades": 0.4}]}, {"of": "Backwards from the path's end over the saddle.", "rates": [{"celsius": 400, "log10_per_second": {"r²SCAN+rVV10": -4.6, "HSE06-D3(BJ)": -4.5, "rev-vdW-DF2": -3.3, "RPBE": -2.1, "ωB97M-V on a cluster": -5.5}, "spread_in_decades": 2.2}, {"celsius": 600, "log10_per_second": {"r²SCAN+rVV10": -0.5, "HSE06-D3(BJ)": -0.4, "rev-vdW-DF2": 0.5, "RPBE": 1.4, "ωB97M-V on a cluster": -1.2}, "spread_in_decades": 1.7}, {"celsius": 800, "log10_per_second": {"r²SCAN+rVV10": 2.0, "HSE06-D3(BJ)": 2.1, "rev-vdW-DF2": 2.9, "RPBE": 3.6, "ωB97M-V on a cluster": 1.4}, "spread_in_decades": 1.5}, {"celsius": 1000, "log10_per_second": {"r²SCAN+rVV10": 3.8, "HSE06-D3(BJ)": 3.9, "rev-vdW-DF2": 4.5, "RPBE": 5.1, "ωB97M-V on a cluster": 3.3}, "spread_in_decades": 1.2}]}]}, "notes": ["HSE06-D3(BJ)'s exact exchange is on VASP's coarser grid (PRECFOCK = Fast). "], "states": {"about": "All of these are r²SCAN+rVV10's, unless a key names another method. An atom's number is its place in the cell, and a bonded neighbour is any atom within about 1.3 times the sum of the covalent radii, which at a saddle can be a mere contact. Energies count from the surface before the step, with any arriving gas far away. An imaginary wavenumber is from DFT's curvature along a direction that the optimiser's model gave, so its size is roughly a lower limit. Stiff vibrations are the harmonic ones above 1300 cm⁻¹, of the atoms around the reacting bonds alone. A slab's gap and edges are those of the whole thin slab at its k-points, surface states and underside included, so they aren't the material's own. Those points omit Γ, so they can overstate even the slab's gap, and serve only to compare states. Where a molecule has no bound empty level, its LUMO is a state of its box. The dipole is the whole cell's, and is positive where its positive end is on top. Bader's charges are left out where their basins were doubtful, and on a slab with covalent bonds between like atoms, where their signs can mislead. Hirshfeld's are on another scale, and are usually several times smaller. ", "in_order": [{"state": "the surface before the step", "is": "a minimum", "bonded_neighbours_Å": {"Si11": "Si12 2.30, Si27 2.38, Si23 2.38", "Si12": "Si11 2.30, Si28 2.33, Si24 2.33"}, "hirshfeld_charges_e": {"Si11": -0.09, "Si12": 0.09}, "gap_eV": {"r²SCAN+rVV10": 1.17, "HSE06-D3(BJ)": 1.56}, "band_edges_from_the_vacuum_eV": {"r²SCAN+rVV10": {"highest_filled": -5.15, "lowest_empty": -3.98}, "HSE06-D3(BJ)": {"highest_filled": -5.34, "lowest_empty": -3.78}}, "dipole_e_Å": 0.15}, {"state": "the arriving gas", "is": "a molecule of GeSiH₆", "lengths_Å": {"Ge159–H164": 1.53}, "stiff_vibrations_per_cm": [2130, 2144, 2145, 2215, 2228, 2229], "bonded_neighbours_Å": {"Ge159": "H165 1.53, H164 1.53, H166 1.53, Si160 2.36", "H164": "Ge159 1.53"}, "hirshfeld_charges_e": {"Ge159": 0.18, "H164": -0.06}, "homo_lumo_gap_eV": {"r²SCAN+rVV10": 7.08, "HSE06-D3(BJ)": 7.29}}, {"state": "the path's start", "is": "a minimum", "energy_eV": -0.52, "lengths_Å": {"Ge159–Si11": 3.72, "H164–Si12": 1.76, "Ge159–H164": 1.62}, "stiff_vibrations_per_cm": [1689, 2100, 2167, 2199, 2250, 2268], "bonded_neighbours_Å": {"Si11": "Si12 2.38, Si27 2.39, Si23 2.39", "Si12": "H164 1.76, Si28 2.35, Si24 2.35, Si11 2.38", "Ge159": "H165 1.52, H166 1.53, H164 1.62, Si160 2.37", "H164": "Ge159 1.62, Si12 1.76"}, "hirshfeld_charges_e": {"Si11": -0.1, "Si12": 0.09, "Ge159": 0.24, "H164": -0.06}, "gap_eV": {"r²SCAN+rVV10": 1.47, "HSE06-D3(BJ)": 1.91}, "dipole_e_Å": 0.61}, {"state": "the saddle", "is": "a saddle", "energy_eV": -0.31, "lengths_Å": {"Ge159–Si11": 3.07, "H164–Si12": 1.6, "Ge159–H164": 1.82}, "angles_deg": {"H164–Ge159–Si11": 74, "Ge159–H164–Si12": 118}, "stiff_vibrations_per_cm": [1684, 2023, 2143, 2162, 2242, 2261], "bonded_neighbours_Å": {"Si11": "Si27 2.37, Si23 2.38, Si12 2.39", "Si12": "H164 1.60, Si28 2.35, Si24 2.35, Si11 2.39, Ge159 2.93", "Ge159": "H165 1.53, H166 1.55, H164 1.82, Si160 2.36, Si12 2.93", "H164": "Si12 1.60, Ge159 1.82"}, "hirshfeld_charges_e": {"Si11": -0.08, "Si12": 0.07, "Ge159": 0.24, "H164": -0.06}, "gap_eV": {"r²SCAN+rVV10": 1.38, "HSE06-D3(BJ)": 1.8}, "dipole_e_Å": 0.52}, {"state": "the path's end", "is": "a minimum", "energy_eV": -2.7, "lengths_Å": {"Ge159–Si11": 2.39, "H164–Si12": 1.49, "Ge159–H164": 4.09}, "stiff_vibrations_per_cm": [2079, 2106, 2155, 2200, 2216, 2224], "bonded_neighbours_Å": {"Si11": "Si27 2.35, Si23 2.36, Si12 2.41, Ge159 2.39", "Si12": "H164 1.49, Si28 2.36, Si24 2.36, Si11 2.41", "Ge159": "H166 1.53, H165 1.54, Si160 2.37, Si11 2.39", "H164": "Si12 1.49"}, "hirshfeld_charges_e": {"Si11": 0.01, "Si12": 0.07, "Ge159": 0.11, "H164": -0.07}, "gap_eV": {"r²SCAN+rVV10": 1.97, "HSE06-D3(BJ)": 2.4}, "dipole_e_Å": 0.23}]}, "structures": {"about": "Positions in Å of the reacting groups and the atoms that hold them, with the vacuum along +z. The slab is periodic in its plane, so two bonded atoms may be printed a cell apart. The minima and saddles are r²SCAN+rVV10's.", "the path's start": "Si11 8.24 7.69 15.27; Si12 10.54 7.69 14.70; Si23 7.81 5.84 13.81; Si24 11.42 5.73 13.74; Si27 7.81 9.53 13.81; Si28 11.42 9.64 13.74; Ge159 11.04 8.04 17.70; Si160 9.52 6.46 18.60; H161 8.25 7.13 18.95; H162 9.34 5.37 17.62; H163 10.17 5.93 19.83; H164 11.44 7.54 16.21; H165 10.53 9.46 17.49; H166 12.45 8.08 18.30", "the saddle": "Si11 8.28 7.69 15.18; Si12 10.63 7.69 14.76; Si23 7.79 5.82 13.80; Si24 11.42 5.72 13.74; Si27 7.80 9.56 13.79; Si28 11.42 9.65 13.74; Ge159 10.09 8.14 17.61; Si160 8.41 6.81 18.60; H161 7.14 7.54 18.40; H162 8.40 5.49 17.94; H163 8.69 6.61 20.06; H164 11.20 7.66 16.26; H165 9.80 9.62 17.35; H166 11.44 8.06 18.35", "the path's end": "Si11 8.39 7.71 14.98; Si12 10.80 7.69 14.99; Si23 7.79 5.77 13.77; Si24 11.42 5.77 13.77; Si27 7.81 9.61 13.73; Si28 11.42 9.61 13.76; Ge159 7.32 7.93 17.11; Si160 6.09 6.00 17.73; H161 4.94 6.36 18.59; H162 5.58 5.36 16.49; H163 6.96 5.03 18.45; H164 11.34 7.70 16.38; H165 6.34 9.09 16.97; H166 8.32 8.32 18.20"}, "run_times": ["relaxations with the learned potential PET-MAD and D3(BJ) (158 atoms): 69 s on 8 vCPUs (AMD EPYC).", "search for the step's paths with the learned potential PET-MAD and D3(BJ) (166 atoms): 3,427 s on 16 vCPUs (AMD EPYC).", "single points of a molecule or a capped cluster in HSE06-D3(BJ), ωB97M-V, r²SCAN+rVV10, in a triple-zeta basis, in PySCF, 2 runs (8 to 21 atoms): 36 to 276 s each on 8 vCPUs (AMD EPYC).", "single points of a molecule or a capped cluster in HSE06-D3(BJ), ωB97M-V, r²SCAN+rVV10, in a triple-zeta basis, in PySCF, 3 runs (29 atoms): 276 to 519 s each on 16 vCPUs (AMD EPYC)."]}